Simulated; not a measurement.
{"formula": "Nb5Ge3", "space_group": "I4/mcm", "property": "dilute substitutional solute", "of": {"solute": "P"}, "method": {"name": "r²SCAN supercell, relaxed in a fixed cell and corrected for its strain", "program": "dft", "known_error": "In pure non-magnetic metals, plain r²SCAN missed 22 measured heats of solution by 0.13 eV on average and up to 0.5, 32 changes of volume by 0.6 Å³ and up to 3.8, with transition metals' the worst, and 18 bindings with a vacancy by 0.07 eV and up to 0.2, and all three heats at saturation were 0.3 to 0.7 eV too high; no compound was checked."}, "notes": ["One atom of P took the place of one of Ge or Nb in a supercell of 48 atoms that repeats every 10.2 Å, and the atoms were relaxed in the fixed cell. Each of four unlike sites was calculated.", "An element's sites are numbered in the order in which the structure lists them."], "caution": "The crystal's structure or ground state is in some doubt; see the notes after the results.", "structure": {"cell": {"a": 10.188, "c": 5.138}, "sites": [["Nb", "4b", 0, 0.5, 0.25], ["Nb", "16k", 0.0758, 0.2222, 0], ["Ge", "4a", 0, 0, 0.25], ["Ge", "8h", 0.1654, 0.6654, 0]], "relaxed_in": "r²SCAN", "starting_structure": "a calculated one from the Materials Project"}, "values": {"replaces": "Ge", "site": ["Ge", "8h", 0.1654, 0.6654, 0], "heat_of_solution_from_its_element_eV": -1.8, "chemical_potential_of_the_replaced_atom_for_that_heat_from_its_element_eV": -1.01, "heat_of_solution_at_saturation_eV": 0.43, "change_of_volume_Å3_per_solute_atom": -3.8}, "ground_state": {"method": "r²SCAN", "program": "dft", "energy_above_hull_meV_per_atom": 13, "magnetic_order": "none"}, "notes_on_the_results": {"notes": ["Its heat of solution on Ge2 is −1.80 eV, counted from black P (space group Cmce; measured enthalpies usually start from red P or else from white P, which lies higher), so dissolving it gives off heat. That is for the growth of the host that favours the solute most, with a chemical potential, counted from the element at 0 K, of −1.01 eV for Ge, in equilibrium with solid Nb₂Ge from Alexandria. The heat would be −1.77 eV on Ge1, 0.14 eV on Nb1 and 0.66 eV on Nb2, in the growth that favours each. So those differences needn't be site preferences. The P prefers the site of Ge2 to that of Nb1 by 2.42 eV where the host is grown poorest in Ge, and the site of Ge2 to that of Nb1 by 1.12 eV where it is poorest in Nb. At saturation the heat on Ge2 is 0.43 eV, with chemical potentials, counted from the elements at 0 K, of −2.00 eV for P and −0.78 eV for Ge, in equilibrium with solid Nb₁₀Ge₆P (structure by analogy) and solid Nb₂P from the Materials Project. That heat depends on how stable solid Nb₁₀Ge₆P really is, for which only a predicted structure was used. The higher the heat at saturation, the less dissolves.", "With the P on Ge2, relaxing moves the nearest atoms: 10 Nb by 0.03 Å inwards on average. The P ends 0.02 Å off the site, and as nearest neighbours has 10 Nb at 2.64 to 2.95 Å. By the cell's stress and the host's bulk modulus, each atom of P would shrink the crystal by 3.8 Å³, or 23% of a mean atom's volume. This state has no moments, and no run started with one on the solute.", "On Ge1 the P would change the volume by −3.9 Å³, and has 2 Ge at 2.57 Å and 8 Nb at 2.66 Å. On Nb1 it would change the volume by −0.9 Å³, ends 0.87 Å off the site, and has 3 Ge at 2.45 to 2.85 Å and 6 Nb at 2.50 to 2.85 Å. On Nb2 it would change the volume by +1.4 Å³, ends 0.70 Å off the site, and has 1 Ge at 2.47 Å and 5 Nb at 2.60 to 2.76 Å.", "No site between the atoms was calculated. Each cell was relaxed again after the P had been pushed 0.3 Å off its place, so that no symmetry could hold it. That lowered the cell's energy by 0.67 eV for the lone P on Nb1, and the results above are for that form. A lower form may still have been missed. Zero-point motion and the entropy of vibrations are left out.", "The remaining notes are on the crystal's structure and ground state.", "The crystal lies 13 meV per atom above another structure of this formula, one from Alexandria in space group I4/mcm too but with its atoms arranged differently."]}, "run_times": {"this_property": ["Choice of a supercell: 3 s on 16 vCPUs (AMD EPYC).", "r²SCAN single point, 13 runs: from 32 s to 4.1 min (both of those: 48 atoms, 200 k-points) on 16 vCPUs (AMD EPYC), summing to 16 min.", "r²SCAN relaxation in a fixed cell, 13 runs (48 atoms, 3×3×3 k-mesh): from 17 s (5 steps) to 75 s (7 steps) on 16 vCPUs (AMD EPYC), summing to 9.6 min.", "Together these used 7.0 vCPU-hours.", "Its runs, timed or not, include those on the perfect crystal, but not any shared ones behind its elements' energies and its competing phases."]}}